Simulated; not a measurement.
{"formula": "Cs2Li2P2S6", "space_group": "C2/m", "property": "band gap", "method": {"name": "HSE06, without phonons or spin–orbit coupling, but for the values that name the coupling", "program": "dft", "known_error": "In our tests on 150 semiconductors to which it gave 1 to 4 eV, HSE06 missed the measured gap by 0.3 eV on average, and was up to about 1 eV too narrow in ionic ones."}, "notes": ["HSE06's band edges were sought on its k-mesh, at points where the ground state's bands lie at or near their edges, and where its own levels pointed to a narrower gap. So a place that symmetry doesn't fix is usually taken from those bands, and is only rough.", "Coordinates of k are in the reciprocal axes of the conventional cell."], "values": {"band_gap_eV": 3.65, "gap_type": "indirect", "valence_top_at": "near k = (0.41, 0, 0.07)", "conduction_bottom_at": "near k = (0.62, 0, −0.5)", "least_direct_gap_eV": 3.84, "least_direct_gap_at": "near k = (0.46, 0, 0.43)", "band_gap_with_spin_orbit_eV": 3.65}, "structure": {"cell": {"a": 12.69, "b": 7.207, "c": 7.14, "beta": 99.03}, "sites": [["Cs", "4i", 0.1664, 0, 0.736], ["Li", "4g", 0, 0.3087, 0], ["P", "4i", 0.4816, 0, 0.6502], ["S", "4i", 0.3777, 0, 0.1671], ["S", "8j", 0.0975, 0.2607, 0.3172]], "relaxed_in": "r²SCAN+rVV10", "starting_structure": "a calculated one from the Alexandria database"}, "ground_state": {"method": "r²SCAN+rVV10", "program": "dft", "energy_above_hull_meV_per_atom": 35, "band_gap_eV": 2.93, "magnetic_order": "none"}, "notes_on_the_results": {"notes": ["Spin–orbit coupling doesn't change the gap in r²SCAN on this structure, and so is taken not to change HSE06's."]}, "run_times": {"this_property": ["HSE06 single point with band energies (12 atoms, 36 k-points, bands at 6 k-points): 21 s on 16 vCPUs (Intel Xeon).", "r²SCAN single point, 2 runs (12 atoms): 10 s (36 k-points) and 19 s (120 k-points) on 4 vCPUs (Intel Xeon).", "r²SCAN single point with band energies, 2 runs (12 atoms, 36 k-points): 4 s (bands at 56 k-points) and 10 s (bands at 76 k-points) on 16 vCPUs.", "r²SCAN single point with band energies, 2 runs (12 atoms, 36 k-points): 10 s (bands at 10 k-points) and 22 s (bands at 47 k-points) on 4 vCPUs (Intel Xeon).", "r²SCAN+SOC single point with band energies (12 atoms, 36 k-points, with a search for the band edges over many further k-points): 11 s on 16 vCPUs (Intel Xeon).", "Together these used 16 vCPU-minutes.", "Of these, the runs added for a study of the band edges with spin–orbit coupling (methods run: r²SCAN, r²SCAN+SOC) used 11 vCPU-minutes.", "A calculation may also rest on runs that weren't added for it."]}}